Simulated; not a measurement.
{"step": "Sc(Me-amd)3* → Sc(Me-amd)2* + Me-amd*", "covered_by": "CH3CH(CH2)CH3*, 5 in the cell, or 2.5 a nm²", "abbreviations": {"CH3CH(CH2)CH3": "isobutyl, C4H9", "Me-amd": "N,N'-dimethylacetamidinate, C4H9N2"}, "face": "Al₃Sc(111)", "about": "Part of a network of reactions for the thermal atomic layer deposition of Al3Sc on itself. The slab was cut from the crystal at rev-vdW-DF2's lattice (a = 4.094 Å), and is 7.3 Å thick, with its lowest 50% of atoms held and Al and Sc outermost. In rev-vdW-DF2 it had the lowest surface energy of 9 endings of 5 low-index faces that aren't polar, each in its smallest cell, at chemical potentials midway between those of the film's equilibria with its two neighbouring solids. In rev-vdW-DF2's tests of this slab with Cl, CO and an adatom, a finer k-mesh than the energies' moved an energy of adsorption by up to 0.03 eV (2.3%), a wider cell (where the site was the same) by 0.04 eV (2.8%), and more held layers by 0.11 eV (7.6%), where the percentages are of those energies' mean size.", "method": "Plane-wave PAW DFT in our DFT code. rev-vdW-DF2 made the structures and vibrations, from starts that learned potentials proposed, and r²SCAN+rVV10, optB88-vdW and RPBE are single points on those structures. optB88-vdW is close kin to rev-vdW-DF2, so their agreement shows little. RPBE has no dispersion, so it binds large fragments too weakly, to the slab and to each other. A star marks what is adsorbed. Energies are electronic, with no zero-point energy unless they say so. PET-MAD ran with D3 dispersion. The slab is Al84Sc28, with its lowest 56 atoms held, in a cell of 2.03 nm² by 27.5 Å, with a dipole correction. Its k-mesh is 2×2 shifted for structures and 2×2 shifted for energies, which are extrapolated from a Gaussian smearing of 0.2 eV. Each energy had a search for lower electronic states. rev-vdW-DF2's also tested for a magnet, and the other methods have spin only where it found one. In a bond or a structure the slab's atoms are marked (s) and the layer's (l), and z is from the slab's highest atom under the layer alone. Atoms count as bonded within 1.22 times the sum of their covalent radii plus 0.1 Å, and hollows of different stacking aren't told apart. Wavenumbers are with the slab held still, so by the reduced mass the stretch of a bond to one of its atoms is too low, by up to about half where that atom is much the lighter. The layer is held still too, so the stretch of a heavy atom's bond to one of its light atoms can be several times too low. The layer's copies are spectators, and whatever the equation names is added to them. Every structure has that same count, which stay whole on the slab but are arranged anew, and its energy is taken against the layer alone, as its own search arranged it, which needn't be the lowest way. What is added can squeeze the spectators into the rest of a small cell, which can cost more than on a wide face at this coverage. Only a metal atom that is added, bare or in a complex, may bond to spectators, and not if one of its ligands is their like. Any other bond to one counts as another species, and so as another step. Whether such a layer would form, or last at a process's temperature, isn't tested here. Each reactant and product is at its lowest found, in a cell of its own with the whole layer. But Sc(Me-amd)3* was sought by landing the free molecule, so a lower form may lie behind a barrier. A path may pass through such a form, and the values still count from the given one.", "the_layer_alone_in_rev-vdW-DF2": {"copies_by_their_bonds": {"C to 1 Al and 1 Sc; H to 1 Sc": 5}}, "search": "The learned potential PET-MAD began 32 scans, tried tops in 64 further arrangements of the spectators, and refined the lowest. DFT tried 2 of its lowest paths, and a lower one may exist. Moves between sites, of the spectators too, are taken to be faster than the step.", "known_errors": ["Against 15 barriers of small molecules on Ru, Rh, Ir and NiAl, derived from measurements (three are those of functionals that match molecular beams, one of them RPBE), the mean absolute error was 0.41 eV (46% of the mean size) in rev-vdW-DF2, 0.50 (55%) in r²SCAN+rVV10, 0.35 (39%) in optB88-vdW and 0.16 (18%) in RPBE. On average rev-vdW-DF2 put the 7 from the gas 0.56 eV (77%) too low, the 5 splittings on the surface 0.29 eV (31%) too low and the 3 recombinations 0.28 eV (22%) too high. In rev-vdW-DF2, 29 differences between them of over 0.2 eV (0.87 on average) were 58% off, and 86% had the right sign. So rev-vdW-DF2 missed our pass mark (0.2 eV and 25%, with differences under 50% off and 85% right in sign). RPBE met it. Trends between faces are barely tested. No measured case had a halogen, a precursor or a large ligand, or was on Mo or a silicide.", "In all 26 whole reactions that were checked against tabulated enthalpies (of metal halides, carbonyls and RuO₄), all four methods put the way from the gaseous precursor to the film too far uphill, by a mean 1.6 to 1.9 eV a molecule (47% to 57% of the mean size). Their spread doesn't show this error, and how it's shared among the steps is unknown.", "That check is of clean faces. Among spectators only two values were checked, water's binding among O on Ru and CO's barrier to burning among O on Rh (with 0.44 of a layer, against the measured 0.5), and the mean absolute error was 0.18 eV (20% of the mean size) in rev-vdW-DF2, 0.33 (37%) in r²SCAN+rVV10, 0.18 (21%) in optB88-vdW and 0.27 (30%) in RPBE. These are too few for a pass.", "A lower arrangement may exist. A fragment that is no step's reactant has seldom had such a start.", "Of 161 random states and tops on covered faces, a search twice as long from another seed found one lower by over 0.1 eV for 29 (18%), by 1.12 eV at most, and only a higher one for 25. It found one for 1 of the 2 that had none.", "In 14 random cases with no spin in the narrower cells, VASP's r²SCAN+rVV10 gave the saddles' heights over their two ends within 0.008 eV of this program's on average (1.0% of their mean size), and 0.04 eV at worst."], "outcome": "The top is a saddle that was converged on DFT's forces, with a negative curvature along its mode. DFT relaxations from its two sides gave the structures before and after it. Those could stop at 0.05 eV/Å, so either may be a shelf and no true minimum.", "top_above_the_reactants_eV": {"covered": {"r²SCAN+rVV10": 1.24, "optB88-vdW": 1.11, "RPBE": 0.95}, "clean": {"rev-vdW-DF2": 0.18, "r²SCAN+rVV10": 0.21, "optB88-vdW": 0.17, "RPBE": 0.14}}, "top_above_the_free_molecule_eV": {"covered": {"r²SCAN+rVV10": -0.82, "optB88-vdW": -1.18, "RPBE": 3.51, "signs": "differ, but only by RPBE's"}, "clean": {"rev-vdW-DF2": -2.43, "r²SCAN+rVV10": -2.52, "optB88-vdW": -2.61, "RPBE": 0.38}}, "rise_of_the_top_from_the_clean_face_eV": {"r²SCAN+rVV10": 1.69, "optB88-vdW": 1.43, "RPBE": 3.13, "signs": "agree"}, "entrance": "PET-MAD pressed the molecule through the layer onto the slab and lifted it off in several ways, and DFT relaxed only the highest point of the lowest one or two, with the height of its centre held and springs that keep its bonds from stretching far, which can raise it. A point whose layer then moved by over 0.8 Å is passed over, so the easiest way in may be lower. It lay 6.6 Å from the slab, and at -0.21 eV against the free molecule in rev-vdW-DF2. So no clear barrier over the gas was seen, but the potential may hide one further in. The layer moved by up to 0.5 Å in that relaxation, so a point further in may lie higher.", "rates": {"about": "By transition-state theory, at kT/h over the highest in free energy of the top and the two sides, with no tunnelling, diffusion or count of equivalent paths. Where two fragments meet, a constant is per site, and is to be multiplied by both coverages. The adsorbate's atoms vibrate harmonically on a rigid slab, with imaginary modes and those under 50 cm⁻¹ raised to that, which understates the entropy of what is loosely bound. They leave out the layer's own vibrations and the entropy of its arrangements. The products apart have no energy here, so no rise to them is counted.", "°C": [200, 300, 400], "forward": {"rev-vdW-DF2_zero_point_change_to_the_top_eV": -0.03, "rev-vdW-DF2_prefactor_over_the_top_at_300_°C_per_s": "1.1e+13", "log10_rate_constant_per_s": {"rev-vdW-DF2": [1.6, 3.6, 5.0], "r²SCAN+rVV10": [0.0, 2.3, 4.0], "optB88-vdW": [1.5, 3.5, 5.0], "RPBE": [3.2, 4.9, 6.1], "range": [3.2, 2.6, 2.1], "range_without_RPBE": [1.6, 1.3, 1.0]}}, "from_the_gas": {"about": "Of an ideal gas that is trapped at every collision, and then either leaves or takes this step, on 15 sites a nm². It assumes a free way to where the path begins, which may be a ready hole in the layer, so the real chance may be orders of magnitude lower.", "collisions_per_site_and_s_at_10_Pa": [4700.0, 4200.0, 3900.0], "log10_chance_per_collision_if_the_way_in_is_free": {"rev-vdW-DF2": [-4.1, -5.3, -6.1], "r²SCAN+rVV10": [-3.5, -4.8, -5.7], "optB88-vdW": [-0.2, -1.7, -3.0], "RPBE": [-49.7, -43.0, -38.2], "range": [49.5, 41.3, 35.2], "range_without_RPBE": [3.9, 3.6, 3.1]}}}, "in_rev-vdW-DF2": {"apart": {"Sc(Me-amd)3*": "Sc to 3 Al and 1 Sc; N to 1 Sc (×2); N to 1 Al"}, "along_the_path": {"before": {"eV_against_the_top_on_the_structures_mesh": -0.79, "parting_Sc1–N42_Å": 2.41, "bonded": "Sc to 3 Al and 1 Sc; N to 1 Sc (×2); N to 1 Al"}, "top": {"eV_against_the_top_on_the_structures_mesh": 0.0, "parting_Sc1–N42_Å": 4.0, "bonded": "Sc to 3 Al and 1 Sc; N to 1 Sc (×2); N to 2 Al"}, "after": {"eV_against_the_top_on_the_structures_mesh": -0.55, "parting_Sc1–N42_Å": 5.08, "bonded": "Sc to 2 Al and 1 Sc; N to 1 Sc (×2); N to 1 Al"}}, "at_the_top": {"bonds_to_the_slab_Å": {"Sc1–Al(s)": [2.92, 2.92, 3.4], "Sc1–Sc(s)": [3.35], "N27–Sc(s)": [2.4], "N36–Sc(s)": [2.25], "N42–Al(s)": [2.28, 2.29]}, "own_bonds_Å": {"Sc1–N6": 2.22, "C2–N6": 1.45, "Sc1–C7": 2.57, "N6–C7": 1.34, "C7–C8": 1.51, "Sc1–N12": 2.16, "C7–N12": 1.33, "N12–C13": 1.44, "Sc1–N21": 2.19, "C17–N21": 1.45, "Sc1–C22": 2.6, "N21–C22": 1.31, "C22–C23": 1.5, "Sc1–N27": 2.28, "C22–N27": 1.37, "N27–C28": 1.47, "C32–N36": 1.46, "N36–C37": 1.32, "C37–C38": 1.51, "C37–N42": 1.37, "N42–C43": 1.47}, "bader_charge_e": -0.66, "bader_charges_e": {"Sc1": 1.72, "C2": 0.36, "N6": -1.18, "C7": 0.97, "C8": 0.0, "N12": -1.21, "C13": 0.35, "C17": 0.35, "N21": -1.23, "C22": 0.97, "C23": -0.0, "N27": -1.22, "C28": 0.31, "C32": 0.32, "N36": -1.23, "C37": 0.98, "C38": 0.01, "N42": -1.39, "C43": 0.29}, "work_function_eV": {"the_layer_alone": 3.83, "with_it": 2.91}, "wavenumbers_cm-1": "43i 48 55 62 69 71 81 84 93 100 104 115 124 131 137 149 153 158 164 175 178 182 191 203 209 222 238 245 252 263 266 278 281 289 315 319 337 350 357 370 380 477 513 526 539 545 551 552 571 573 589 785 788 789 936 941 950 996 997 1002 1024 1026 1047 1076 1077 1080 1086 1088 1092 1098 1104 1115 1128 1133 1135 1142 1152 1184 1315 1321 1339 1345 1347 1372 1374 1382 1390 1391 1398 1404 1406 1411 1413 1418 1421 1424 1425 1429 1436 1438 1441 1443 1446 1446 1448 1453 1460 1471 1504 1518 1549 2868 2874 2887 2892 2896 2897 2903 2912 2941 2942 2945 2948 2949 2971 2977 2987 2990 3007 3013 3014 3015 3017 3017 3032 3049 3058 3073", "to_the_nearest_spectators_Å": ["H35–H(l) 1.83", "H33–H(l) 2.02", "H45–H(l) 2.08"], "structure_Å": "Sc1 0.00 0.00 2.23; C2 0.49 1.59 5.22; H3 0.99 0.83 5.85; H4 -0.09 2.25 5.91; H5 1.27 2.21 4.77; N6 -0.34 1.02 4.17; C7 -1.23 0.07 4.48; C8 -1.59 -0.28 5.91; H9 -1.66 0.63 6.53; H10 -0.80 -0.92 6.35; H11 -2.53 -0.83 5.96; N12 -1.71 -0.59 3.42; C13 -2.60 -1.71 3.55; H14 -2.22 -2.51 4.22; H15 -3.60 -1.43 3.90; H16 -2.72 -2.15 2.54; C17 3.23 0.36 3.35; H18 3.20 0.41 4.45; H19 4.19 -0.10 3.04; H20 3.24 1.39 2.95; N21 2.09 -0.34 2.79; C22 1.90 -1.63 2.95; C23 2.71 -2.50 3.86; H24 3.62 -2.00 4.21; H25 2.99 -3.44 3.35; H26 2.11 -2.79 4.75; N27 0.83 -2.12 2.26; C28 0.22 -3.32 2.85; H29 0.01 -3.20 3.93; H30 -0.73 -3.52 2.34; H31 0.85 -4.22 2.71; C32 2.85 4.25 2.78; H33 2.77 5.22 3.29; H34 3.08 3.48 3.54; H35 3.71 4.32 2.11; N36 1.68 3.92 1.99; C37 0.50 4.12 2.54; C38 0.34 4.72 3.92; H39 -0.47 4.25 4.49; H40 0.09 5.79 3.82; H41 1.26 4.64 4.52; N42 -0.62 3.93 1.78; C43 -1.87 3.94 2.55; H44 -2.71 3.70 1.88; H45 -2.07 4.92 3.00; H46 -1.85 3.16 3.33; Sc(s) 0.79 -2.24 -0.13; Al(s) 1.36 0.61 -0.29; Al(s) -1.43 -0.41 -0.28; Al(s) -0.86 2.46 0.04; Sc(s) 1.92 3.41 -0.19; Al(s) -0.47 5.31 -0.03; H(l) 5.11 3.18 2.40; H(l) 2.48 7.06 2.51; H(l) -2.62 6.68 3.97"}}, "notes": ["In RPBE the reactant lies above the free molecule at this structure, so barriers and rates from that state mean little there."], "run_times": ["a search for a fragment's layers with the learned potential PET-MAD (268 atoms): 8,080 s on 16 vCPUs (Intel Xeon).", "anneals by molecular dynamics, and relaxations with a learned potential, and not DFT (177 atoms): 40 s on one shared H100.", "relaxations with a learned potential, and not DFT (177 atoms): 1 s on one shared H100.", "rev-vdW-DF2 relaxation of a slab in our DFT code, 4 runs (177 atoms): 186 to 305 s each on 16 vCPUs (AMD EPYC, Intel Xeon).", "rev-vdW-DF2 single point on a slab in our DFT code, with a search for lower electronic states, 4 runs (177 to 223 atoms): 93 to 184 s each on 16 vCPUs (AMD EPYC, Intel Xeon).", "a search for a fragment's poses with the learned potential PET-MAD (158 atoms): 4,463 s on 16 vCPUs (AMD EPYC).", "a search for a step's saddles with the learned potential PET-MAD, 2 runs (158 to 223 atoms): 4,762 to 7,257 s each on 16 vCPUs (AMD EPYC).", "a search for a fragment's poses among spectators with the learned potential PET-MAD (223 atoms): 4,451 s on 16 vCPUs (Intel Xeon).", "rev-vdW-DF2 search for a saddle and its ends in our DFT code, with the learned potential PET-MAD choosing the steps (223 atoms): 5,278 s on 16 vCPUs (AMD EPYC).", "r²SCAN+rVV10 single point on a slab in our DFT code, with a search for lower electronic states, 2 runs (177 to 223 atoms): 128 to 363 s each on 16 vCPUs (AMD EPYC, Intel Xeon).", "optB88-vdW single point on a slab in our DFT code, with a search for lower electronic states, 2 runs (177 to 223 atoms): 56 to 68 s each on 16 vCPUs (AMD EPYC, Intel Xeon).", "RPBE single point on a slab in our DFT code, with a search for lower electronic states, 2 runs (177 to 223 atoms): 74 to 170 s each on 16 vCPUs (Intel Xeon).", "rev-vdW-DF2 force constants of an adsorbate by finite differences in our DFT code, 8 runs (223 atoms): 897 to 1,586 s each on 16 vCPUs (AMD EPYC)."]}